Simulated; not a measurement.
{"formula": "Lu3IrO7", "space_group": "P2_1/m", "property": "lattice thermal conductivity", "of": {"temperature_K": 300}, "method": {"name": "harmonic phonons by finite displacements in r²SCAN", "program": "Our DFT code for the forces and phonopy 4.13 for the interpolation, with our own scripts for the force constants and sums", "known_error": "In our tests of r²SCAN, 11 of 136 crystals with a measured structure had an imaginary mode, and in 7 crystals whose lowest mode was at 20i to 73i cm⁻¹, VASP's lay within 9 cm⁻¹ of it."}, "notes": ["Wavevectors q are in the reciprocal axes of the conventional cell.", "The values leave out spin–orbit coupling.", "The remaining notes are on the crystal's structure and ground state.", "The magnetic orders were compared without spin–orbit coupling, which is strong on Ir, and can change which is lowest.", "r²SCAN can choose the wrong magnetic order, or give one to a crystal that really has none."], "caution": "Some of these results are doubtful; see the notes after them.", "structure": {"cell": {"a": 6.183, "b": 7.213, "c": 6.373, "beta": 109.15}, "sites": [["Lu", "2a", 0, 0, 0], ["Lu", "2e", 0.0655, 0.25, 0.5127], ["Lu", "2e", 0.5134, 0.25, 0.0568], ["Ir", "2d", 0.5, 0, 0.5], ["O", "2e", 0.146, 0.25, 0.872], ["O", "2e", 0.4047, 0.25, 0.3895], ["O", "2e", 0.8931, 0.25, 0.16], ["O", "4f", 0.1861, 0.539, 0.4603], ["O", "4f", 0.4164, 0.5346, 0.1698]], "relaxed_in": "r²SCAN", "starting_structure": "a guess, made by putting other elements into another crystal's structure, and relaxing or resizing it with learned potentials"}, "values": {"conductivity_W_per_m_K": null}, "ground_state": {"method": "r²SCAN", "program": "our DFT code", "energy_above_hull_meV_per_atom": 33, "magnetic_order": "antiferromagnetic"}, "notes_on_the_results": {"notes": ["No conductivity was calculated, since the Boltzmann equation needs every phonon to be real.", "There are imaginary modes at 8 of the 8 wavevectors that were calculated. The lowest calculated mode is 89i cm⁻¹ at q = (1/2, 0, 0). It has 52% of its kinetic energy on O and 48% on Lu. O moves furthest. So the crystal would distort at 0 K, unless zero-point motion prevents it. Heat can make such a structure stable, which harmonic phonons can't show.", "The remaining notes are on the crystal's structure and ground state.", "The crystal's relaxation began in space group Cmcm with 22 atoms in the primitive cell, and didn't keep that symmetry.", "The pattern of the opposed spins is in doubt, since the order that was lowest in rougher runs seems to lack a change of structure by which the ground state gained.", "Against the structure on which the magnetic orders were first compared, the lowest one's relaxation strains the crystal by up to 1.9% and shifts atoms by up to 0.16 Å.", "The ground state's band edges weren't searched for again with spin–orbit coupling, so its gap with that may be too wide.", "Without a U, the gap in r²SCAN of a compound with moments on an open d shell can be several times too narrow.", "By the formula's charges, its Ir has four 5d electrons, and in an octahedron spin–orbit coupling usually leaves such an ion with no moment (J = 0). So the real crystal may well have no moments on Ir, and no order of them. In our tests K₂OsBr₆ and Ba₂YIrO₆ kept their moments even with the coupling, though both are really non-magnetic (Warzanowski et al., doi:10.1103/PhysRevB.108.125120, 2023; and Hammerath et al., arXiv:1707.06027, 2017)."]}, "run_times": {"this_property": ["Our DFT code, r²SCAN single point, 66 runs (44 atoms, 128 k-points, spin-polarised): 2.1 to 6.9 min each on 16 vCPUs (AMD EPYC), summing to 3.8 h.", "Our DFT code, r²SCAN single point, 110 runs (88 atoms, 64 k-points, spin-polarised): 2.7 to 8.0 min each on 32 vCPUs (AMD EPYC), summing to 6.4 h.", "Our DFT code, PBEsol+U single point, 4 runs (44 atoms, spin-polarised): from 20 s (24 k-points) to 73 s (96 k-points) on 16 vCPUs (AMD EPYC), summing to 2.6 min.", "Our DFT code, PBEsol+U search for the lowest filling of the orbitals (44 atoms, 4 k-points, spin-polarised, light settings): 57 s on 4 vCPUs (AMD EPYC).", "Our DFT code, PBEsol+U relaxation (44 atoms, 36 k-points, spin-polarised, 9 steps): 74 s on 16 vCPUs (AMD EPYC).", "Our DFT code, PBEsol+U single point with band energies, 3 runs (44 atoms, 72 k-points, spin-polarised): from 64 s (bands at 26 k-points) to 2.0 min (bands at 107 k-points) on 16 vCPUs (AMD EPYC), summing to 4.3 min.", "Our DFT code, PBEsol+U DFPT permittivity and Born charges with their ground state (44 atoms, 72 k-points, 192-point k-mesh for the field's response in a reduced basis, spin-polarised): 36 min on 32 vCPUs (AMD EPYC).", "phonopy, phonon spectrum and thermal properties from given force constants (22 atoms): 8 s on 4 vCPUs (AMD EPYC).", "phonopy, phonon density of states from given force constants (22 atoms): 4 s on 4 vCPUs (AMD EPYC).", "Together these used 286 vCPU-hours."]}}